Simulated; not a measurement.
{"formula": "Cs2ZnGe3Se8", "space_group": "P2_12_12_1", "property": "relaxed structure and ground state", "method": {"name": "optB86b-vdW", "program": "VASP 6.6.1", "in_general": "The crystal is relaxed with density functional theory in VASP, a plane-wave PAW code, using optB86b-vdW, a nonlocal van der Waals functional, with spin. DFT starts from a learned potential's guess (PET-MAD or PET-OMat) where that lies near the starting structure, and from the starting structure too where the guess goes far. A few collinear magnetic orders are tried wherever a moment survives, and the relaxation keeps the starting symmetry unless such an order lowers it. All this is at 0 K, for perfectly ordered crystals, without zero-point energy, spin–orbit coupling or a Hubbard U. VASP gives the energies, forces and stresses, and our own optimiser moves the atoms and the cell, with the stress corrected for the finite cutoff."}, "values": {"volume_Å3_per_atom": 29.86, "density_g_per_cm3": 4.69, "formation_energy_eV_per_atom": -0.651, "band_gap_eV": 1.18, "least_direct_gap_eV": 1.18, "magnetic_order": "none"}, "structure": {"cell": {"a": 7.586, "b": 12.388, "c": 17.791}, "sites": [["Cs", "4a", 0.2477, 0.1835, 0.3472], ["Cs", "4a", 0.2473, 0.1188, 0.9484], ["Zn", "4a", 0.0093, 0.999, 0.6522], ["Ge", "4a", 0.0074, 0.5199, 0.3477], ["Ge", "4a", 0.2377, 0.5522, 0.6782], ["Ge", "4a", 0.237, 0.5653, 0.0172], ["Se", "4a", 0.007, 0.8909, 0.0479], ["Se", "4a", 0.0105, 0.8997, 0.2614], ["Se", "4a", 0.0193, 0.1166, 0.7654], ["Se", "4a", 0.0244, 0.1209, 0.541], ["Se", "4a", 0.2394, 0.3624, 0.6432], ["Se", "4a", 0.2428, 0.1324, 0.1502], ["Se", "4a", 0.2396, 0.3714, 0.8434], ["Se", "4a", 0.24, 0.3755, 0.0515]], "relaxed_in": "optB86b-vdW", "starting_structure": "a measured one from the Crystallography Open Database", "before_relaxation": {"space_group": "P2_12_12_1", "cell": {"a": 7.576, "b": 12.619, "c": 17.654}, "sites": [["Cs", "4a", 0.2452, 0.1851, 0.3484], ["Cs", "4a", 0.2486, 0.1255, 0.9464], ["Zn", "4a", 0.0125, 0.9973, 0.6516], ["Ge", "4a", 0.0114, 0.5195, 0.3476], ["Ge", "4a", 0.2362, 0.549, 0.679], ["Ge", "4a", 0.2377, 0.5607, 0.0168], ["Se", "4a", 0.003, 0.8973, 0.0482], ["Se", "4a", 0.0045, 0.9037, 0.2612], ["Se", "4a", 0.0162, 0.1115, 0.7648], ["Se", "4a", 0.0212, 0.1159, 0.5392], ["Se", "4a", 0.2362, 0.367, 0.6411], ["Se", "4a", 0.2372, 0.1281, 0.1502], ["Se", "4a", 0.2383, 0.3751, 0.8447], ["Se", "4a", 0.241, 0.379, 0.0536]]}}, "measured": ["Measured at an unlisted temperature: a = 7.576 Å, b = 12.619 Å and c = 17.654 Å (Morris et al., Chemistry of Materials, 2013; COD 4001807). The relaxed volume is 0.9% smaller. In the measured cell, the relaxed fractional coordinates put every atom within 0.10 Å of its measured place."], "notes_on_the_results": {"notes": ["Relaxed Cs₂ZnGe₃Se₈: space group P2_12_12_1, 56 atoms in the primitive cell, 29.86 Å³ per atom, 4.69 g/cm³", "Neighbours: Cs1 has 11 Se at 3.56 to 4.37 Å, 1 Cs at 4.16 Å and 5 Ge at 4.34 to 4.63 Å [2 more Se at 5.09 to 5.18 Å]. Cs2 has 9 Se at 3.59 to 3.85 Å. Zn has 4 Se (1 at 2.46 and 3 at 2.49 Å) [ZnSe₄ tetrahedron, angles 99 to 117°]. Ge1, Ge2 and Ge3 have 4 Se at 2.33 to 2.45 Å [GeSe₄ tetrahedron, angles 97 to 116°]. Se1, Se2 and Se8 have 2 Ge at 2.41 to 2.45 Å (83 to 100° apart) and 3 Cs at 3.67 to 4.23 Å. Se3 has 1 Ge at 2.33 Å, 1 Zn at 2.49 Å (Ge–Se–Zn 97°) and 3 Cs (1 at 3.69, 1 at 3.79 and 1 at 4.37 Å). Se4 has 1 Ge at 2.34 Å, 1 Zn at 2.49 Å (Ge–Se–Zn 98°) and 3 Cs (1 at 3.77, 1 at 3.81 and 1 at 3.92 Å). Se5 has 2 Ge at 2.42 and 2.43 Å (83° apart) and 2 Cs at 3.78 and 3.90 Å. Se6 has 1 Ge at 2.36 Å, 1 Zn at 2.49 Å (Ge–Se–Zn 103°) and 2 Cs at 3.56 and 3.59 Å. Se7 has 1 Ge at 2.35 Å, 1 Zn at 2.46 Å (Ge–Se–Zn 105°) and 1 Cs at 3.64 Å. The shortest Ge–Ge distance is 3.22 Å and Zn–Ge 3.61 Å.", "Formation energy: −0.651 eV per atom, from bcc Cs (space group Im-3m), hcp Zn (space group P6_3/mmc), Ge (space group Fd-3m) and trigonal Se (space group P3_121).", "Magnetism: no moments survive from a start with parallel spins.", "Band gap (optB86b-vdW): 1.18 eV, direct, at Γ."]}, "run_times": {"this_calculation": ["The learned potential PET-MAD, first guess at the structure, which DFT may not use (56 atoms): 11 s on 4 vCPUs (Intel Xeon).", "VASP, optB86b-vdW single point, 2 runs (56 atoms): 10 min (4 k-points, spin-polarised, light settings) and 21 min (12 k-points) on 32 vCPUs.", "The learned potential PET-OMat, finite-difference Hessian to precondition DFT's relaxation (56 atoms): 27 s on 4 vCPUs (AMD EPYC).", "VASP, optB86b-vdW relaxation (56 atoms, 4 k-points, 7 steps): 39 min on 32 vCPUs (AMD EPYC).", "VASP, optB86b-vdW single point with band energies (56 atoms, 8 k-points, bands at 31 k-points): 90 min on 32 vCPUs (AMD EPYC).", "Together these used 86 vCPU-hours."]}}